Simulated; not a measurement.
{"formula": "Sc2MgInN", "space_group": "P4/mmm", "property": "Bader charges", "method": {"name": "r²SCAN, with Bader's analysis of the density", "program": "our DFT code", "known_error": "In our tests on over 100 crystals, our DFT code's and VASP's mean charges of an element differed by 0.01 e in the median, and by about 0.3 e at most, in perchlorates, where our DFT code's match a calculation with all the electrons."}, "notes": ["A Bader charge is not an oxidation state: in a salt it's usually smaller, and in an alloy it also counts how the atoms share the space.", "Our own script averages the atoms' charges, and gives any maximum of the density on a bond between two like atoms of a non-metal or metalloid to those atoms.", "Electrons between the atoms, as in an electride, count as an atom's unless the density has a maximum there."], "values": {"mean_charges_e": {"Sc": 1.54, "Mg": 1.61, "In": -2.51, "N": -2.19}, "mean_basin_volumes_Å3": {"Sc": 11.7, "Mg": 5.9, "In": 40.4, "N": 16.5}}, "structure": {"cell": {"a": 4.453, "c": 4.343}, "sites": [["Sc", "2e", 0, 0.5, 0.5], ["Mg", "1a", 0, 0, 0], ["In", "1c", 0.5, 0.5, 0], ["N", "1b", 0, 0, 0.5]], "relaxed_in": "r²SCAN", "starting_structure": "a calculated one from the Alexandria database"}, "ground_state": {"method": "r²SCAN", "program": "our DFT code", "energy_above_hull_meV_per_atom": 65, "magnetic_order": "none"}, "run_times": {"this_property": ["Our DFT code, r²SCAN single point with Bader charges (5 atoms, 1,008 k-points): 13 s on 4 vCPUs (Intel Xeon)."]}}